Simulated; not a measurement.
{"formula": "Ra2CeReO6", "space_group": "Fm-3m", "property": "magnetic ordering temperature, exchange couplings and magnons", "method": {"name": "r²SCAN linear response, with a classical Monte Carlo", "program": "The DFT code and UppASD 6.0.2", "known_error": "On insulators it came within a fifth of the measured ordering temperature for 10 of 16 in our first test, but within a quarter for only 3 of 11 in a second, where it gave 0.5 to 5 times the measured one."}, "notes": ["These values belong to the calculated collinear order, which may well not be the real one, and another order would have others.", "The spins are turned slightly, with all the electrons free to relax, and the energy is mapped on E = −Σ J e·e over pairs of unit vectors, so a positive J favours parallel spins.", "The response is on a k-mesh of 108 points, with 212 empty bands and a smearing of 0.05 eV.", "The response leaves out the U with which the crystal was relaxed.", "The model leaves out anisotropy, which can hold a collinear order against a small gain.", "The Curie–Weiss temperature is much rougher than an ordering temperature, and can have the wrong sign where couplings compete.", "A coupling's neighbours are the number of such pairs that an atom of its first site has, on average.", "With the same couplings, quantum spins S would have mean-field and Curie–Weiss temperatures (S + 1)/S times as large as these classical ones.", "The values leave out spin–orbit coupling.", "The remaining notes are on the crystal's structure and ground state.", "Nearly all the compounds of Ra from which the hull is built are copies of like elements' compounds, so a missing competing phase is likelier than usual.", "The ground state's two gaps alone don't show whether spin–orbit coupling has inverted the bands.", "The magnetic orders were compared without spin–orbit coupling, which is strong on Re, and can change which is lowest.", "r²SCAN+U can choose the wrong magnetic order, or give one to a crystal that really has none."], "caution": "Some of these results are doubtful; see the notes after them.", "values": {"neel_temperature_K": null, "mean_field_temperature_K": null, "curie_weiss_temperature_K": -161, "model_keeps_the_order": false, "magnon_bandwidth_meV": null, "mean_spins_with_what_they_induce_μB": {"Re": 2.96}, "chief_couplings": [{"pair": "Re–Re", "distance_Å": 6.06, "neighbours": 4, "spins": "parallel", "J_meV": -8.2}, {"pair": "Re–Re", "distance_Å": 6.06, "neighbours": 8, "spins": "opposed", "J_meV": -3.2}, {"pair": "Re–Re", "distance_Å": 8.57, "neighbours": 4, "spins": "parallel", "J_meV": 3.7}, {"pair": "Re–Re", "distance_Å": 8.57, "neighbours": 2, "spins": "parallel", "J_meV": 2.5}, {"pair": "Re–Re", "distance_Å": 10.5, "neighbours": 16, "spins": "opposed", "J_meV": -0.13}, {"pair": "Re–Re", "distance_Å": 10.5, "neighbours": 8, "spins": "parallel", "J_meV": -0.06}]}, "structure": {"cell": {"a": 8.573}, "sites": [["Ra", "8c", 0.25, 0.25, 0.25], ["Ce", "4a", 0, 0, 0], ["Re", "4b", 0.5, 0.5, 0.5], ["O", "24e", 0.265, 0, 0]], "relaxed_in": "r²SCAN+U (U = 1 eV on Ce)", "starting_structure": "a guess, made by putting other elements into another crystal's structure, with its cell estimated from like compounds, by learned potentials and a fit to DFT's volumes"}, "ground_state": {"method": "r²SCAN+U", "program": "dft", "energy_above_hull_meV_per_atom": 0, "magnetic_order": "antiferromagnetic"}, "notes_on_the_results": {"notes": ["In this calculation it is an insulator, with a gap of 0.26 eV. That is judged on a k-mesh, between whose points so narrow a gap may close. The moment on Ce (0.16 μB) counts as induced, and not as a spin.", "All of one atom's couplings add up to: Re +11.0 meV. In such a sum each counts as positive where it favours this order. The model fades them out between 7 and 14 Å, and each sum is of the faded ones, though the chief couplings are given whole. Pairs that the crystal's symmetry relates have different couplings in this order, which no Heisenberg model on a rigid lattice would give. The couplings are therefore averaged, and then add up to: Re +37.5 meV. In the model, parallel spins lie 40 meV per spin above this order, with the structure held.", "In the model this order is stable against every small turn, so no spiral, canting or other order lies lower. That is for the averaged couplings. With those that were calculated, a small turn lowers this order's energy markedly, so a canted state or another order may lie lower.", "In a classical Monte Carlo (UppASD) it orders at 96 K, against 145 K in mean field. Couplings that oppose this order cancel 35% of those that favour it. The Monte Carlo's figure is sensitive to errors in that share.", "Magnons, by UppASD's linear spin-wave theory without anisotropy: their band is 37 meV wide, and long waves travel at 22 km/s in the fastest direction and 14 in the slowest.", "Since the couplings that were calculated leave this order far from stable, neither its ordering temperatures nor its magnons count as values.", "The remaining notes are on the crystal's structure and ground state.", "The crystal has moments on Re, which has no U, and in our tests on such compounds so narrow a gap in r²SCAN+U was typically a seventh of HSE06's."]}, "run_times": {"this_property": ["r²SCAN single point (20 atoms, 64 k-points, spin-polarised, light settings): 45 s on 4 vCPUs (Intel Xeon).", "r²SCAN single point with exchange couplings (20 atoms, 108 k-points, spin-polarised): 17 min on 16 vCPUs (Intel Xeon).", "UppASD, classical Heisenberg Monte Carlo temperature scan with the model's ground state and spin waves (2 spins and 78 couplings per cell, supercells of some thousands of spins): 25 s on 16 vCPUs (AMD EPYC).", "Together these used 4.6 vCPU-hours."]}}